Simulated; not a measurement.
{"formula": "Pd8Bi2S", "space_group": "Immm", "property": "band gap", "method": {"name": "HSE06, without phonons or spin–orbit coupling, but for the values that name the coupling", "program": "dft", "known_error": "In our tests HSE06 closed several narrow gaps, of up to 0.3 eV, and an optical one of 0.75 eV. A zero can also be false where the real crystal has a lower symmetry."}, "notes": ["The calculation keeps the crystal's symmetry, so it could miss a gap that needs orbitals or charges to order, or atoms to pair."], "structure": {"cell": {"a": 4.659, "b": 5.856, "c": 13.787}, "sites": [["Pd", "4g", 0, 0.2345, 0], ["Pd", "4i", 0, 0, 0.1954], ["Pd", "8l", 0, 0.2459, 0.374], ["Bi", "4j", 0.5, 0, 0.3209], ["S", "2b", 0, 0.5, 0.5]], "relaxed_in": "r²SCAN", "starting_structure": "a calculated one from the Alexandria database"}, "values": {"band_gap_eV": 0.0, "band_gap_with_spin_orbit_eV": 0.0}, "ground_state": {"method": "r²SCAN", "program": "dft", "energy_above_hull_meV_per_atom": 65, "band_gap_eV": 0.0, "band_gap_with_spin_orbit_eV": 0.0, "magnetic_order": "none"}, "notes_on_the_results": {"notes": ["When HSE06 is made self-consistent with spin–orbit coupling, there is still no gap."]}, "run_times": {"this_property": ["HSE06 single point with band energies (11 atoms, 72 k-points, bands at 7 k-points): 47 s on 16 vCPUs (Intel Xeon).", "HSE06 single point (11 atoms, 72 k-points): 34 s on 16 vCPUs (Intel Xeon).", "r²SCAN+SOC single point with band energies (11 atoms, 144 k-points, with a search for the band edges over many further k-points): 23 s on 16 vCPUs (Intel Xeon).", "HSE06+SOC single point with band energies (11 atoms, 72 k-points, bands at 3 k-points): 6.7 min on 32 vCPUs (Intel Xeon).", "Together these used 4.0 vCPU-hours."]}}